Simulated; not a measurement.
{"formula": "LiFe(PO4)(OH)", "space_group": "P-1", "property": "magnetic ground state among collinear orders", "method": {"name": "r²SCAN+U (U = 2.5 eV on Fe)", "program": "dft", "known_error": "On oxides and halides with a U in our tests, it told rightly whether a magnet has a net moment or is an antiferromagnet in 158 of 184, missed measured ordered moments by 0.3 μB on average, and gave an order to 10 of 11 that really have none. Its competing phases and elements may have used one too. Put on one zero, their energies agreed within 0.13 meV per atom in nine of ten, but about one magnetic run in fifty ended in another state."}, "notes": ["The moments are spins alone, and a site's is that within a sphere whose radius is about 0.4 of its atom's shortest bond.", "A label such as Fe1 counts that element's sites, in the structure's order.", "In our tests on oxides, the gap in r²SCAN with a U missed measured ones by 0.5 eV on average, and was about as often too wide as too narrow."], "caution": "Some of these results are doubtful; see the notes after them.", "values": {"magnetic_order": "antiferromagnetic", "kind_of_order_is_decided_in_this_method": true, "net_moment_μB_per_formula_unit": 0.0, "site_moments_μB": {"Fe1": [4.02, -4.02], "Fe2": [4.08, -4.08], "O1": [0.06, -0.06], "O3": [0.06, -0.06], "O4": [0.06, -0.06], "O5": [0.08, -0.08]}, "list_of_orders": [{"order": "the ground state's order (spins opposed in all of the Fe1–Fe2 pairs at 3.66 Å, all of the Fe1–Fe1 pairs at 5.11 Å, all of the Fe2–Fe2 pairs at 5.11 Å and all of the Fe1–Fe1 pairs at 5.36 Å)", "energy_meV_per_magnetic_atom": -51}, {"order": "spins opposed in all of the Fe1–Fe2 pairs at 3.66 Å, none of the Fe1–Fe1 pairs at 5.11 Å, none of the Fe2–Fe2 pairs at 5.11 Å and none of the Fe1–Fe1 pairs at 5.36 Å", "energy_meV_per_magnetic_atom": -49}, {"order": "spins opposed in all of the Fe1–Fe2 pairs at 3.66 Å, none of the Fe1–Fe1 pairs at 5.11 Å, none of the Fe2–Fe2 pairs at 5.11 Å and all of the Fe1–Fe1 pairs at 5.36 Å", "energy_meV_per_magnetic_atom": -46}, {"order": "parallel spins", "energy_meV_per_magnetic_atom": 0}]}, "structure": {"cell": {"a": 5.111, "b": 5.358, "c": 7.305, "alpha": 106.32, "beta": 109.22, "gamma": 97.92}, "sites": [["Li", "2i", 0.2532, 0.6068, 0.1747], ["Fe", "1a", 0, 0, 0], ["Fe", "1b", 0, 0, 0.5], ["H", "2i", 0.3574, 0.0675, 0.3451], ["P", "2i", 0.3239, 0.6357, 0.77], ["O", "2i", 0.1131, 0.6543, 0.8815], ["O", "2i", 0.1611, 0.9537, 0.2775], ["O", "2i", 0.2665, 0.7856, 0.6164], ["O", "2i", 0.314, 0.34, 0.665], ["O", "2i", 0.3674, 0.2448, 0.0667]], "relaxed_in": "r²SCAN+U (U = 2.5 eV on Fe)", "starting_structure": "a measured one from the Crystallography Open Database"}, "ground_state": {"method": "r²SCAN+U", "program": "dft", "energy_above_hull_meV_per_atom": 0}, "notes_on_the_results": {"notes": ["By their coarse meshes of k-points, the list's energies can be several meV off.", "Spins are opposed in all of the Fe1–Fe2 pairs at 3.65 Å and in all of the Fe1–Fe1 pairs at 5.11 Å. The spins form alternating (−1 1 2) layers, 2.6 Å apart.", "This is the lowest state found from 14 collinear starts. The list's distances and energies, per Fe, are from rougher runs with fewer k-points, on the structure relaxed from parallel spins. With the two compared states relaxed and with the full k-points, this state lies 52 meV per Fe below parallel spins. The list leaves out further states, from −44 up."]}}